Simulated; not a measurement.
{"formula": "NaTcF5", "space_group": "C2/c", "property": "magnetic ground state among collinear orders", "method": {"name": "r²SCAN", "program": "dft", "known_error": "On insulators without a U in our tests, it told rightly whether a magnet has a net moment or is an antiferromagnet in 124 of 135, missed measured ordered moments by 0.4 μB on average, and gave an order to 9 of 22 that really have none. Its competing phases and elements may have used any of our builds. Put on one zero, their energies agreed within 0.13 meV per atom in nine of ten, but about one magnetic run in fifty ended in another state."}, "notes": ["The moments are spins alone, and a site's is that within a sphere whose radius is about 0.4 of its atom's shortest bond. That holds only a third to three quarters of a 4d or 5d ion's spin.", "A label such as F2 counts that element's sites, in the structure's order."], "caution": "Some of these results are doubtful; see the notes after them.", "structure": {"cell": {"a": 9.079, "b": 6.619, "c": 7.741, "beta": 115.23}, "sites": [["Na", "4e", 0, 0.4755, 0.25], ["Tc", "4a", 0, 0, 0], ["F", "4e", 0, 0.0711, 0.25], ["F", "8f", 0.0215, 0.2858, 0.9733], ["F", "8f", 0.2308, 0.0321, 0.6218]], "relaxed_in": "r²SCAN", "starting_structure": "a calculated one from the Alexandria database"}, "values": {"magnetic_order": "antiferromagnetic", "kind_of_order_is_decided_in_this_method": true, "net_moment_μB_per_formula_unit": 0.0, "site_moments_μB": {"Tc": [1.66, -1.66], "F2": [0.09, -0.09], "F3": [0.1, -0.1]}, "list_of_orders": [{"order": "the ground state's order (spins opposed in all of the Tc–Tc pairs at 3.86 Å, half at 5.62 Å and none at 6.62 Å)", "energy_meV_per_magnetic_atom": -13.8}, {"order": "spins opposed in all of the Tc–Tc pairs at 3.86 Å, half at 5.62 Å and all at 6.62 Å", "energy_meV_per_magnetic_atom": -13.7}, {"order": "spins opposed in half of the Tc–Tc pairs at 3.86 Å, 3/4 at 5.62 Å and none at 6.62 Å", "energy_meV_per_magnetic_atom": -6.7}, {"order": "spins opposed in half of the Tc–Tc pairs at 3.86 Å, half at 5.62 Å and all at 6.62 Å", "energy_meV_per_magnetic_atom": -6.6}, {"order": "parallel spins", "energy_meV_per_magnetic_atom": 0}]}, "ground_state": {"method": "r²SCAN", "program": "dft", "energy_above_hull_meV_per_atom": 14}, "notes_on_the_results": {"notes": ["By their coarse meshes of k-points, the list's energies can be several meV off.", "Spins are opposed in all of the Tc–Tc pairs at 3.87 Å. The spins form alternating (001) layers, 3.5 Å apart. The pairs that F bridges at over 140° are Tc–F–Tc at 3.87 Å (153°), all opposed.", "This is the lowest state found from ten collinear starts. The list's distances and energies, per Tc, are from rougher runs with fewer k-points, on the structure relaxed from parallel spins. With the two compared states relaxed and with the full k-points, this state lies 16.3 meV per Tc below parallel spins. The list leaves out further states, from −6.6 up.", "Without a U, the gap in r²SCAN of a compound with moments on an open d shell can be several times too narrow."]}}